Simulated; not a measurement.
{"formula": "Ba2Si5N8", "space_group": "Pmn2_1", "property": "Raman spectrum", "method": {"name": "harmonic modes at Γ, from force constants, Born charges and Raman tensors by perturbation theory in r²SCAN, with Placzek's formula for a powder's areas at 532 nm and 300 K, off resonance", "program": "The DFT code, with our own scripts for the modes, their symmetries and their areas", "known_error": "In our tests on 40 insulators, half of 110 measured Raman lines were met within 1.4%, and nine in ten within 7%; the line of largest area was the one that is measured strongest in 8 of 10 crystals (whose spectra we took from memory), and no efficiency was set against a measured one."}, "notes": ["Strongest means of largest area. Widths aren't calculated, and a narrow line may stand taller.", "Only a few kinds of bond are examined in naming a mode's motion, so it may also stretch others.", "Stability away from Γ wasn't calculated.", "The remaining notes are on the crystal's structure and ground state.", "The gap in r²SCAN is typically 20 to 30% too narrow, by our tests."], "caution": "Some of these results are doubtful; see the notes after them.", "structure": {"cell": {"a": 5.784, "b": 6.968, "c": 9.387}, "sites": [["Ba", "2a", 0, 0.1201, 0], ["Ba", "2a", 0, 0.1442, 0.3676], ["Si", "2a", 0, 0.5804, 0.9072], ["Si", "2a", 0, 0.6001, 0.4712], ["Si", "2a", 0, 0.9475, 0.6903], ["Si", "4b", 0.2493, 0.6639, 0.1887], ["N", "2a", 0, 0.4235, 0.6031], ["N", "2a", 0, 0.5818, 0.0973], ["N", "2a", 0, 0.8014, 0.8386], ["N", "2a", 0, 0.8242, 0.5327], ["N", "4b", 0.2383, 0.0947, 0.6982], ["N", "4b", 0.2469, 0.554, 0.3611]], "relaxed_in": "r²SCAN", "starting_structure": "a calculated one from the Materials Project"}, "values": {"lines_allowed_by_symmetry": 87, "strongest_line_cm-1": 1146, "strongest_line_percent_of_area": 12, "strongest_line_efficiency_1e-9_per_cm_per_sr": 25, "total_efficiency_1e-9_per_cm_per_sr": 210, "lines": [{"frequency_cm-1": 81, "symmetry": "A1", "area_percent_of_strongest": 41, "kinetic_energy_and_motion": "Ba 88%"}, {"frequency_cm-1": 83, "symmetry": "B2", "area_percent_of_strongest": 6, "kinetic_energy_and_motion": "Ba 97%"}, {"frequency_cm-1": 85, "symmetry": "A2", "area_percent_of_strongest": "<1", "kinetic_energy_and_motion": "Ba 99%"}, {"frequency_cm-1": 102, "symmetry": "B2", "area_percent_of_strongest": 2, "kinetic_energy_and_motion": "Ba 96%"}, {"frequency_cm-1": 110, "symmetry": "A2", "area_percent_of_strongest": 5, "kinetic_energy_and_motion": "Ba 86%"}, {"frequency_cm-1": 115, "symmetry": "A1", "area_percent_of_strongest": 88, "kinetic_energy_and_motion": "Ba 94%"}, {"frequency_cm-1": 119, "symmetry": "B1", "area_percent_of_strongest": 37, "kinetic_energy_and_motion": "Ba 93%"}, {"frequency_cm-1": 133, "symmetry": "A1", "area_percent_of_strongest": 12, "kinetic_energy_and_motion": "Ba 97%"}, {"frequency_cm-1": 133, "symmetry": "B1", "area_percent_of_strongest": 7, "kinetic_energy_and_motion": "Ba 48%, Si 30%, N 23%"}, {"frequency_cm-1": 136, "symmetry": "A1", "area_percent_of_strongest": 11, "kinetic_energy_and_motion": "Ba 60%, Si 23%, N 18%"}, {"frequency_cm-1": 136, "symmetry": "B2", "area_percent_of_strongest": 4, "kinetic_energy_and_motion": "Ba 86%"}, {"frequency_cm-1": 166, "symmetry": "B2", "area_percent_of_strongest": "<1", "kinetic_energy_and_motion": "Ba 58%, Si 23%, N 19%"}, {"frequency_cm-1": 167, "symmetry": "A2", "area_percent_of_strongest": 17, "kinetic_energy_and_motion": "N 88%"}, {"frequency_cm-1": 185, "symmetry": "B1", "area_percent_of_strongest": "<1", "kinetic_energy_and_motion": "N 81%"}, {"frequency_cm-1": 217, "symmetry": "A1", "area_percent_of_strongest": 31, "kinetic_energy_and_motion": "Si 53%, N 46%"}, {"frequency_cm-1": 217, "symmetry": "A2", "area_percent_of_strongest": 21, "kinetic_energy_and_motion": "N 48%, Si 42%"}, {"frequency_cm-1": 237, "symmetry": "B2", "area_percent_of_strongest": 1, "kinetic_energy_and_motion": "N 63%, Si 32%"}, {"frequency_cm-1": 239, "symmetry": "B1", "area_percent_of_strongest": "<1", "kinetic_energy_and_motion": "N 75%, Si 24%"}, {"frequency_cm-1": 253, "symmetry": "A2", "area_percent_of_strongest": 5, "kinetic_energy_and_motion": "N 52%, Si 47%"}, {"frequency_cm-1": 282, "symmetry": "A2", "area_percent_of_strongest": 18, "kinetic_energy_and_motion": "N 54%, Si 46%"}, {"frequency_cm-1": 284, "symmetry": "A1", "area_percent_of_strongest": 3, "kinetic_energy_and_motion": "N 72%, Si 24%"}, {"frequency_cm-1": 295, "symmetry": "A1", "area_percent_of_strongest": 5, "kinetic_energy_and_motion": "Si 54%, N 45%"}, {"frequency_cm-1": 299, "symmetry": "B1", "area_percent_of_strongest": "<1", "kinetic_energy_and_motion": "N 62%, Si 38%"}, {"frequency_cm-1": 311, "symmetry": "B2", "area_percent_of_strongest": 69, "kinetic_energy_and_motion": "N 76%, Si 23%"}, {"frequency_cm-1": 321, "symmetry": "A2", "area_percent_of_strongest": "<1", "kinetic_energy_and_motion": "N 85%"}, {"frequency_cm-1": 328, "symmetry": "A1", "area_percent_of_strongest": 6, "kinetic_energy_and_motion": "N 61%, Si 38%"}, {"frequency_cm-1": 334, "symmetry": "B1", "area_percent_of_strongest": 4, "kinetic_energy_and_motion": "N 72%, Si 28%"}, {"frequency_cm-1": 346, "symmetry": "A1", "area_percent_of_strongest": 9, "kinetic_energy_and_motion": "Si 51%, N 49%"}, {"frequency_cm-1": 347, "symmetry": "B1", "area_percent_of_strongest": 2, "kinetic_energy_and_motion": "Si 63%, N 37%"}, {"frequency_cm-1": 356, "symmetry": "A2", "area_percent_of_strongest": 10, "kinetic_energy_and_motion": "N 50%, Si 49%"}, {"frequency_cm-1": 362, "symmetry": "B2", "area_percent_of_strongest": 7, "kinetic_energy_and_motion": "N 53%, Si 47%"}, {"frequency_cm-1": 373, "symmetry": "B2", "area_percent_of_strongest": 1, "kinetic_energy_and_motion": "Si 51%, N 48%"}, {"frequency_cm-1": 381, "symmetry": "B1", "area_percent_of_strongest": 5, "kinetic_energy_and_motion": "N 55%, Si 45%"}, {"frequency_cm-1": 386, "symmetry": "B2", "area_percent_of_strongest": 3, "kinetic_energy_and_motion": "N 70%, Si 29%"}, {"frequency_cm-1": 389, "symmetry": "B1", "area_percent_of_strongest": 2, "kinetic_energy_and_motion": "N 55%, Si 45%"}, {"frequency_cm-1": 392, "symmetry": "A2", "area_percent_of_strongest": "<1", "kinetic_energy_and_motion": "N 55%, Si 45%"}, {"frequency_cm-1": 404, "symmetry": "A1", "area_percent_of_strongest": 45, "kinetic_energy_and_motion": "N 67%, Si 33%"}, {"frequency_cm-1": 416, "symmetry": "A1", "area_percent_of_strongest": 10, "kinetic_energy_and_motion": "N 70%, Si 30%"}, {"frequency_cm-1": 426, "symmetry": "B2", "area_percent_of_strongest": 13, "kinetic_energy_and_motion": "Si 52%, N 48%"}, {"frequency_cm-1": 427, "symmetry": "A2", "area_percent_of_strongest": 1, "kinetic_energy_and_motion": "Si 53%, N 46%"}, {"frequency_cm-1": 446, "symmetry": "B2", "area_percent_of_strongest": 4, "kinetic_energy_and_motion": "Si 74%, N 26%"}, {"frequency_cm-1": 465, "symmetry": "A2", "area_percent_of_strongest": "<1", "kinetic_energy_and_motion": "N 52%, Si 48%"}, {"frequency_cm-1": 473, "symmetry": "B2", "area_percent_of_strongest": "<1", "kinetic_energy_and_motion": "N 61%, Si 38%"}, {"frequency_cm-1": 476, "symmetry": "B1", "area_percent_of_strongest": 2, "kinetic_energy_and_motion": "N 65%, Si 35%"}, {"frequency_cm-1": 480, "symmetry": "B2", "area_percent_of_strongest": 2, "kinetic_energy_and_motion": "N 64%, Si 36%"}, {"frequency_cm-1": 493, "symmetry": "A1", "area_percent_of_strongest": 18, "kinetic_energy_and_motion": "N 81%, Si 19%"}, {"frequency_cm-1": 508, "symmetry": "A1", "area_percent_of_strongest": 5, "kinetic_energy_and_motion": "N 73%, Si 27%"}, {"frequency_cm-1": 544, "symmetry": "B2", "area_percent_of_strongest": 1, "kinetic_energy_and_motion": "Si 54%, N 45%"}, {"frequency_cm-1": 552, "symmetry": "B2", "area_percent_of_strongest": "<1", "kinetic_energy_and_motion": "N 57%, Si 43%"}, {"frequency_cm-1": 570, "symmetry": "A1", "area_percent_of_strongest": 18, "kinetic_energy_and_motion": "N 69%, Si 31%"}, {"frequency_cm-1": 572, "symmetry": "A2", "area_percent_of_strongest": 4, "kinetic_energy_and_motion": "Si 80%, N 20%"}, {"frequency_cm-1": 594, "symmetry": "B2", "area_percent_of_strongest": "<1", "kinetic_energy_and_motion": "N 61%, Si 39%"}, {"frequency_cm-1": 627, "symmetry": "A1", "area_percent_of_strongest": 7, "kinetic_energy_and_motion": "Si 69%, N 31%"}, {"frequency_cm-1": 629, "symmetry": "B1", "area_percent_of_strongest": 2, "kinetic_energy_and_motion": "Si 94%"}, {"frequency_cm-1": 640, "symmetry": "A1", "area_percent_of_strongest": 9, "kinetic_energy_and_motion": "Si 87%"}, {"frequency_cm-1": 674, "symmetry": "A1", "area_percent_of_strongest": 33, "kinetic_energy_and_motion": "Si 80%, N 20%"}, {"frequency_cm-1": 683, "symmetry": "B2", "area_percent_of_strongest": "<1", "kinetic_energy_and_motion": "Si 63%, N 36%"}, {"frequency_cm-1": 697, "symmetry": "A2", "area_percent_of_strongest": 7, "kinetic_energy_and_motion": "Si 54%, N 46%; stretches Si–N"}, {"frequency_cm-1": 698, "symmetry": "A1", "area_percent_of_strongest": 2, "kinetic_energy_and_motion": "Si 70%, N 30%; stretches Si–N"}, {"frequency_cm-1": 703, "symmetry": "B1", "area_percent_of_strongest": "<1", "kinetic_energy_and_motion": "Si 59%, N 41%; stretches Si–N"}, {"frequency_cm-1": 724, "symmetry": "B2", "area_percent_of_strongest": 14, "kinetic_energy_and_motion": "Si 61%, N 39%; stretches Si–N"}, {"frequency_cm-1": 730, "symmetry": "B1", "area_percent_of_strongest": "<1", "kinetic_energy_and_motion": "N 80%, Si 20%; stretches Si–N"}, {"frequency_cm-1": 730, "symmetry": "A1", "area_percent_of_strongest": 32, "kinetic_energy_and_motion": "N 53%, Si 47%"}, {"frequency_cm-1": 739, "symmetry": "B2", "area_percent_of_strongest": 7, "kinetic_energy_and_motion": "Si 65%, N 35%; stretches Si–N"}, {"frequency_cm-1": 763, "symmetry": "A1", "area_percent_of_strongest": 3, "kinetic_energy_and_motion": "N 74%, Si 26%; stretches Si–N"}, {"frequency_cm-1": 769, "symmetry": "A2", "area_percent_of_strongest": 3, "kinetic_energy_and_motion": "N 81%, Si 19%; stretches Si–N"}, {"frequency_cm-1": 770, "symmetry": "A2", "area_percent_of_strongest": "<1", "kinetic_energy_and_motion": "N 74%, Si 26%; stretches Si–N"}, {"frequency_cm-1": 771, "symmetry": "B1", "area_percent_of_strongest": 3, "kinetic_energy_and_motion": "N 69%, Si 31%; stretches Si–N"}, {"frequency_cm-1": 775, "symmetry": "B1", "area_percent_of_strongest": "<1", "kinetic_energy_and_motion": "N 82%, Si 18%; stretches Si–N"}, {"frequency_cm-1": 779, "symmetry": "A2", "area_percent_of_strongest": 29, "kinetic_energy_and_motion": "N 72%, Si 28%; stretches Si–N"}, {"frequency_cm-1": 822, "symmetry": "A1", "area_percent_of_strongest": 5, "kinetic_energy_and_motion": "N 82%, Si 18%; stretches Si–N"}, {"frequency_cm-1": 852, "symmetry": "B2", "area_percent_of_strongest": "<1", "kinetic_energy_and_motion": "N 85%, Si 15%; stretches Si–N"}, {"frequency_cm-1": 856, "symmetry": "A2", "area_percent_of_strongest": 1, "kinetic_energy_and_motion": "N 87%; stretches Si–N"}, {"frequency_cm-1": 861, "symmetry": "B1", "area_percent_of_strongest": 1, "kinetic_energy_and_motion": "N 91%; stretches Si–N"}, {"frequency_cm-1": 861, "symmetry": "B2", "area_percent_of_strongest": "<1", "kinetic_energy_and_motion": "N 78%, Si 22%; stretches Si–N"}, {"frequency_cm-1": 892, "symmetry": "A1", "area_percent_of_strongest": 6, "kinetic_energy_and_motion": "N 82%, Si 18%; stretches Si–N"}, {"frequency_cm-1": 895, "symmetry": "B2", "area_percent_of_strongest": 8, "kinetic_energy_and_motion": "N 79%, Si 21%; stretches Si–N"}, {"frequency_cm-1": 935, "symmetry": "A1", "area_percent_of_strongest": 5, "kinetic_energy_and_motion": "N 85%; stretches Si–N"}, {"frequency_cm-1": 958, "symmetry": "B2", "area_percent_of_strongest": "<1", "kinetic_energy_and_motion": "N 78%, Si 22%; stretches Si–N"}, {"frequency_cm-1": 990, "symmetry": "B1", "area_percent_of_strongest": "<1", "kinetic_energy_and_motion": "N 81%, Si 19%; stretches Si–N"}, {"frequency_cm-1": 991, "symmetry": "A2", "area_percent_of_strongest": 14, "kinetic_energy_and_motion": "N 82%, Si 18%; stretches Si–N"}, {"frequency_cm-1": 1009, "symmetry": "A1", "area_percent_of_strongest": 3, "kinetic_energy_and_motion": "N 82%, Si 18%; stretches Si–N"}, {"frequency_cm-1": 1048, "symmetry": "B2", "area_percent_of_strongest": "<1", "kinetic_energy_and_motion": "N 80%, Si 20%; stretches Si–N"}, {"frequency_cm-1": 1074, "symmetry": "A1", "area_percent_of_strongest": 1, "kinetic_energy_and_motion": "N 83%, Si 17%; stretches Si–N"}, {"frequency_cm-1": 1105, "symmetry": "B2", "area_percent_of_strongest": "<1", "kinetic_energy_and_motion": "N 82%, Si 18%; stretches Si–N"}, {"frequency_cm-1": 1120, "symmetry": "B2", "area_percent_of_strongest": 2, "kinetic_energy_and_motion": "N 83%, Si 17%; stretches Si–N"}, {"frequency_cm-1": 1146, "symmetry": "A1", "area_percent_of_strongest": 100, "kinetic_energy_and_motion": "N 82%, Si 18%; stretches Si–N"}], "optical_modes_by_where_symmetry_allows_them": {"Raman": "18A2", "Raman and infrared": "26A1 + 17B1 + 26B2"}, "mean_electronic_permittivity": 4.61}, "ground_state": {"method": "r²SCAN", "program": "dft", "energy_above_hull_meV_per_atom": 0, "magnetic_order": "none"}, "notes_on_the_results": {"notes": ["The line at 115 cm⁻¹ is 88% as strong as the strongest, so a small error could make them change places.", "In the vibration at 1146 cm⁻¹, with the largest move of an atom taken as 0.1 Å, the first-order changes of length include −0.10 to +0.13 Å for Si–N (1.66 to 1.79 Å long, and changing most at 1.66) and −0.03 to 0.00 Å for Ba–N (2.69 to 3.19 Å long, and changing most at 2.69).", "Polar modes are given at their transverse frequencies, with only the Raman area that is scattered within about 15 cm⁻¹ of those. Their longitudinal and oblique waves scatter at other frequencies, up to 1169 cm⁻¹, and are left out of the lines, the total and the shares."]}, "run_times": {"this_property": ["r²SCAN DFPT Γ-point phonons, permittivity and Born charges with their ground state (30 atoms, 24 k-points, further k-points of its own for the field's response): 82 s on 16 vCPUs (AMD EPYC).", "r²SCAN DFPT Raman tensors and χ⁽²⁾ with their ground state (30 atoms, 18 k-points, 48-point k-mesh for the density and further k-points of its own for the field's response): 2.4 min on 16 vCPUs (AMD EPYC).", "Together these used 61 vCPU-minutes."]}}